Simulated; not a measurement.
{"formula": "Bi3SbSe6", "space_group": "P2_1/m", "property": "vacancy", "of": {"defect": "Sb vacancy", "charge": 0}, "method": {"name": "r²SCAN+rVV10 supercell, relaxed in a fixed cell", "program": "dft", "known_error": "In 25 pure metals the vacancy's energy was 0.3 eV from the measured one on average and up to 1.1 eV off, and five vacancies other than O's in compounds with a gap were 0.2 to 1.1 eV too low; no alloy or metallic compound was checked, and of magnetic compounds only two oxides, whose O vacancies were 0.3 and 0.9 eV too high."}, "notes": ["Only the neutral defect was calculated, though in a crystal with a gap a charged one may cost less.", "The values leave out spin–orbit coupling.", "The remaining notes are on the crystal's structure and ground state.", "The ground state's band edges weren't searched for again with spin–orbit coupling, so its gap with that may be too wide. The ground state's two gaps alone don't show whether spin–orbit coupling has inverted the bands.", "Without spin–orbit coupling, the gap in r²SCAN+rVV10 of a compound of Pb, Bi or Po can be far wider than the real one, as it is in PbTe and Bi₂Te₃.", "With spin–orbit coupling a gap in r²SCAN+rVV10 is usually too narrow, unless the bands are inverted, so it needn't be nearer the real one than the gap without."], "values": {"formation_energy_with_its_atom_put_in_its_element_eV": null, "element_as": null, "change_of_net_moment_muB": null}, "structure": {"cell": {"a": 12.197, "b": 4.093, "c": 12.313, "beta": 107.94}, "sites": [["Bi", "2e", 0.0451, 0.25, 0.3364], ["Bi", "2e", 0.4246, 0.25, 0.8526], ["Bi", "2e", 0.6528, 0.25, 0.5692], ["Sb", "2e", 0.8157, 0.25, 0.0231], ["Se", "2e", 0.0349, 0.25, 0.8861], ["Se", "2e", 0.2344, 0.25, 0.2616], ["Se", "2e", 0.3906, 0.25, 0.0688], ["Se", "2e", 0.431, 0.25, 0.608], ["Se", "2e", 0.752, 0.25, 0.2088], ["Se", "2e", 0.8702, 0.25, 0.5069]], "relaxed_in": "r²SCAN+rVV10", "starting_structure": "a calculated one from the Alexandria database"}, "ground_state": {"method": "r²SCAN+rVV10", "program": "dft", "energy_above_hull_meV_per_atom": 24, "magnetic_order": "none"}, "notes_on_the_results": {"notes": ["Its energy isn't settled. Of the 43 atoms over 5.0 Å away, it moves 7 by more than the 0.5 Å that is allowed. The largest such move is Se's 0.75 Å, so the supercell may be too small for it, or the crystal unstable. In a supercell of 60 atoms that repeats every 12.2 Å, the calculation gave 2.12 eV for the vacancy, against rhombohedral Sb (space group R-3m). That is after 0.04 eV was taken off, by an estimate, for electrons or holes that crowd the bands. A lone vacancy's energy in this crystal may be very different, so nothing here counts as a value. A learned potential (PET-OMat) gave DFT its first guess. Seven further starting structures for DFT had a new bond between two of the vacancy's anions, or one anion moved into the empty site. Those gave no clearly lower form."]}, "run_times": {"this_property": ["The learned potential PET-OMat, relaxations of a supercell with a vacancy (59 atoms, 1 defect position): 39 s on 16 vCPUs (AMD EPYC).", "r²SCAN+rVV10 relaxation in a fixed cell, 13 runs (6 k-points): from 73 s (59 atoms, 7 steps) to 4.5 min (59 atoms, 19 steps) on 16 vCPUs (Intel Xeon), summing to 30 min.", "r²SCAN+rVV10 single point, 23 runs (59 atoms): from 30 s to 1.9 min (both of those: 6 k-points, spin-polarised) on 16 vCPUs, summing to 25 min.", "r²SCAN+rVV10 single point, 2 runs (20 atoms): 19 s (18 k-points) and 53 s (81 k-points) on 4 vCPUs (Intel Xeon 6975P-C).", "Together these used 15 vCPU-hours.", "Its runs, timed or not, include those on the perfect crystal, but not any shared ones behind its element's energy."]}}